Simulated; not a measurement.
{"formula": "AgAuTe4", "space_group": "P2/c", "property": "the elastic constants, and the bulk, shear and Young's moduli", "method": {"name": "small strains, starting from the crystal as relaxed in MS2", "program": "VASP 6.6.1", "run_in": "MS2", "as_run": ["VASP strained the relaxed crystal, in MS2."], "by_quantity": ["bulk modulus: MS2, Hill's mean"], "in_general": "The cell is strained slightly along each independent direction, its atoms are relaxed, and the elastic constants are read from the stresses, in the ground state's own method and magnetic order. The moduli are Hill's means for a dense polycrystal at 0 K. They say how a perfect crystal gives at first, and nothing of when it yields or breaks. Our DFT code, VASP or ABINIT gives the forces and stresses, and our own scripts fit the constants to them. Outside our DFT code they also relax the atoms, and they correct VASP's stress for its cutoff."}, "notes": ["VASP strained the relaxed crystal, in MS2."], "caution": "Some of these results are doubtful; see the notes after them.", "structure": {"cell": {"a": 8.856, "b": 4.417, "c": 10.107, "beta": 124.2}, "sites": [["Ag", "2e", 0, 0.0201, 0.25], ["Au", "2b", 0.5, 0.5, 0], ["Te", "4g", 0.1997, 0.4784, 0.2035], ["Te", "4g", 0.309, 0.0903, 0.0468]], "relaxed_in": "MS2", "starting_structure": "a measured one from the Crystallography Open Database"}, "values": {"bulk_modulus_in_GPa": 32, "shear_modulus_in_GPa": 22, "Young's_modulus_in_GPa": 54}, "notes_on_the_results": {"notes": ["Elastic constants in GPa (atoms relaxed under strains of about 2%, x along a and y in the plane of a and b): C₁₁ = 61.4, C₁₂ = 22.9, C₁₃ = 18.3, C₂₂ = 40.3, C₂₃ = 12.7, C₃₃ = 88.2, C₄₄ = 18.2, C₅₅ = 27.1, C₆₆ = 32.8, C₁₅ = −5.4, C₂₅ = −6.3, C₃₅ = 10.2, C₄₆ = −7.6.", "A polycrystal, by Hill's mean: bulk modulus 31.6 GPa, shear modulus 22.4 GPa, Young's modulus 54.3 GPa, Poisson's ratio 0.21.", "A strain moves atoms by up to 0.07 Å, so a constant may depend on the strain's size."]}, "run_times": {"this_calculation": ["The learned potential PET-OMat, finite-difference Hessian to precondition DFT's relaxation, 9 runs (12 atoms): 9 to 15 s each on 4 vCPUs (AMD EPYC), summing to 2.0 min.", "VASP, MS2 relaxation in a fixed cell for the elastic constants, 9 runs (12 atoms, 637 k-points): from 33 min (7 steps) to 4.1 h (4 steps) on 32 vCPUs (AMD EPYC), summing to 13 h.", "VASP, MS2 single point for the elastic constants (12 atoms, 637 k-points): 12 min on 16 vCPUs (Intel Xeon).", "Together these used 432 vCPU-hours."]}}